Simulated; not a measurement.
{"title": "Selective deposition: RuO₄ [ruthenium tetroxide] on a layer of the inhibitor SiMe₂(nOct)(NMe₂) [(dimethylamino)dimethyl(octyl)silane] on bare Cu(111)", "layer": {"each_molecule_binds_by": "SiMe₂(nOct)(NMe₂) → SiC₁₂H₂₈N* + ½ H₂", "molecules_in_the_full_cell": 2, "molecules_per_nm2": 1.3, "note": "The layer is taken as given here, whether or not it would form and last at a process's temperature."}, "notation": "A star marks what is bound to the surface, and an inhibitor's group is written as its formula in square brackets.", "series": [{"series": "Selective deposition: RuO₄ [ruthenium tetroxide] on a layer of SiMe₂(nOct)(NMe₂) [(dimethylamino)dimethyl(octyl)silane] on each surface", "what_changes": "the surface"}, {"series": "Selective deposition: each precursor on a layer of SiMe₂(nOct)(NMe₂) [(dimethylamino)dimethyl(octyl)silane] on bare Cu(111)", "what_changes": "the precursor"}, {"series": "Selective deposition: RuO₄ [ruthenium tetroxide] on a layer of each inhibitor on bare Cu(111)", "what_changes": "the inhibitor"}], "method": {"slab": "The slab was cut from the bulk crystal, with 4 atomic layers. The lowest 2 are held at the bulk's places. Its pattern was then repeated in a wider cell. Learned potentials proposed the layer's packing. For this record DFT relaxed all but the 54 held atoms of the slab's 192 (Cu₁₀₈Si₂C₂₄H₅₆N₂), in a periodic cell of 13.08 by 13.08 Å at 120° (1.48 nm²) that is 27.5 Å high. Those atoms and that height are the full layer's.", "dft": "Plane-wave PAW DFT, with a cutoff of 540 eV (around which the plane waves fade out), a 2×2 mesh of k-points shifted from Γ by 0.5 and 0.5 of a step, Gaussian smearing of 0.2 eV and a dipole correction. Each gas is one molecule in a box, at the same cutoff. Structures were converged on r²SCAN+rVV10's own forces, to 0.05 eV/Å, or at worst 0.1, unless a doubt says otherwise, by our optimiser, in which a learned potential only chooses the next point. Each energy is then a single point with a search for lower electronic states, magnetic ones included. The values in optB88-vdW and rev-vdW-DF2 are such single points on r²SCAN+rVV10's structures, and not those methods' own minima or saddles.", "search": "The structures were proposed by the potential PET-MAD (PET-MAD-S 1.6, learned from r²SCAN without spin), with D3(BJ) added. For binding, the whole precursor was dropped on the layer from up to 32 starts, and the lowest were briefly annealed with the layer. A reaction's own start counts as bound too, unless the potential's way in to it has a hump that would hinder it. A lower start behind such a hump is noted, or listed as a reaction if it binds by over 1.8 eV. Each search's energies count from the lowest, in DFT, of a few forms of the layer alone, among them any lower one that it had itself made. These reactions were searched, unless a note says otherwise: the sort that is fastest on the clean face and up to two others, at the roomiest places that the layer leaves, and the likeliest of a few sorts of attack on the inhibitor. For each, the precursor was lowered into the layer from up to 32 starts, held with its bonds half made, and annealed. The lowest structures were climbed to saddles, or scanned along those bonds. Where the top was low, the precursor was also drawn back out by stages, to look for a higher point on its way in. DFT then converged the best path's top and its products, but didn't follow the path between them. A saddle has a negative curvature in DFT along the reacting bonds, and may have soft unstable motions besides. Where none was reached, the top is a structure that springs held, without the springs' energy, which can lie above or below the true saddle. Where the way in has a top too, the values are for the one whose free energy at 500 K is estimated to be higher, and each rate takes whichever is higher by its own method and temperature. A second learned potential also annealed some of the best structures, and its structure is used where DFT found that clearly lower. A lower pose or path, or another reaction altogether, may exist.", "warnings": "The optimiser's points go through the program's interface for dynamics, which can warn of a trajectory's energy whenever the search jumps to an unrelated structure. A real change of electronic state at a given structure shows against its single point, and is then listed as a doubt.", "states": "All of these are r²SCAN+rVV10's, unless a key names another method. An atom's number is its place in the cell, and a bonded neighbour is any atom within about 1.3 times the sum of the covalent radii, which at a saddle can be a mere contact. Energies count from the surface before the step, with any arriving gas far away. Atoms' moments are Hirshfeld's. The dipole is the whole cell's, and is positive where its positive end is on top. The room above a site is the mean distance to the inhibitors' nearest heavy atom from points 1.5, 3 and 4.5 Å above it, each counted up to 6 Å. Positions are those of the precursor and the atoms that hold it, with the vacuum along +z.", "rates": "Rates are by transition-state theory, from each named method's energies on r²SCAN+rVV10's structures, with a value for each temperature. The spread is the range of the methods' logarithms. rev-vdW-DF2 and optB88-vdW are close kin, so their agreement shows little. Gases are ideal, with their translation, rigid rotation, symmetry number and spin. Vibrations from the clean face are r²SCAN+rVV10's harmonic ones for the same sort of state without the inhibitor, so they leave out any entropy that crowding takes. Estimated vibrations come from a rule of ours, which turns a gas's rigid motions into soft vibrations and is fitted to calculated ones, so their prefactors are only typical ones. On 919 calculated states, most of them outside that fit, it misses the free energy's thermal part by 12% on average (about 13-fold in a rate at 280 °C), and by far more with bulky ligands, so it's shifted to match a like calculated state where there is one. Every site is taken to cover 0.2 nm², to match the calculated one, to ignore its neighbours and to trap each molecule that strikes it while it's empty. Desorption follows from that by detailed balance. “At once” marks a constant over kT/h, about 10¹³ s⁻¹, where this theory fails and no spread is given. A reaction's rate is how fast an unreacted site is converted for good, if that were its only reaction. A product can fall back until its by-product leaves, or until a further step uses it up, which is assumed to take a second. Only the time that a site spends unreacted is counted, so a rate can exceed that step's. The rate includes the wait for a molecule, so it can't exceed the collisions, and methods that all reach that limit may still differ on the barrier. Tunnelling, other conformers and a weakly bound molecule's free gliding are left out, so the spread isn't the whole error. These are single steps on an ideal face, and not rates of growth."}, "known_errors": ["This method's transition states missed our check against measurements: r²SCAN+rVV10 put 18 of 19, mostly of small molecules on silicon and metals, lower against the gas than experiments do, and was off by 0.38 eV on average (76% of their mean size, or 3.7 decades in a rate at 250 °C), and rev-vdW-DF2 by 0.30 eV (59%). A second check judged r²SCAN+rVV10's mean errors by pass marks that we fixed beforehand. Its measurements are mostly of small molecules, and its desorptions mostly of weakly bound ones, near 200 K. The 55 free-energy barriers to desorption from metals were 22% off, mostly too high, which passes, but is no better than guessing one value for all (rev-vdW-DF2 was 30% off, mostly too low, and misses). Without Au and Ag r²SCAN+rVV10's error is 32%, which would miss. The 31 on bare oxides and graphite were 18% off, which passes (rev-vdW-DF2 was 29% off, and misses). The 20 prefactors of desorption were 1.5 decades off, mostly too high, which only just passes, but is no better than guessing one value for all. The 16 free-energy barriers to a first reaction on metals were 26% off, mostly too low, which misses (rev-vdW-DF2 was 26% off, mostly too low, and misses). The 14 free-energy barriers to a layer's decomposition on metals were 51% off, mostly too high, which misses, and is no better than guessing one value for all (rev-vdW-DF2 was 50% off, and misses). The worst was four times too high, in a perfect layer that left its fragments no free site, and 3 more layers gave no value. The 10 chances that a precursor reacts at a collision were 4.2 decades off, too high in 8, which misses, and is no better than guessing one value for all (rev-vdW-DF2 was 4.0 decades off, too high in 8, and misses). About half of those references are our estimates from the dose that saturates a face, whereas the calculation is for its best site. The 12 chances that H₂ or CH₄ reacts at a collision with a metal were 1.6 decades off, too high in 12, which passes (rev-vdW-DF2 was 1.0 decades off, too high in 10, and passes). The 43 full layers' densities were 27% off, which misses. On metals the outcome was right for 42 of 43 molecules that react on heating, and 18 of 27 that leave whole, which misses. Another 5 of its slowest cases hadn't ended. No rate was checked for a precursor of Mo, Ru or Hf, on a native oxide, or for any precursor on a layer.", "The layer is one packing in a small periodic cell, on an ideal slab, and a missing molecule repeats in every cell. A real layer has a range of gaps, and boundaries and dirt, and can spread aside to make room. A co-reactant can also change it, as by hydrolysing a silane's remaining ligands. So these numbers don't say whether a real film grows. No barrier in a layer has been checked against a measurement.", "Forty cases on layers were searched again, from another seed and with twice the effort. In r²SCAN+rVV10, 76 bound states moved by 0.06 eV on average (5% of the binding), and three were lower by 0.2 to 0.9 eV. 126 reactions' tops moved by 0.15 eV (13% of their mean distance from the gas's level): 12 were lower by 0.2 to 1.3 eV, and 14 higher by 0.2 to 1.0. So the fastest rate at 250 °C moved over a hundredfold on 17 of 75 faces. Both searches share their potentials and their rules for sites, and can miss the same path.", "Outside the rates, energies are electronic ones, extrapolated to no smearing, with no zero-point, thermal or entropy terms and no spin–orbit coupling. They hold for this slab and coverage, and the slab's size wasn't varied for this case.", "These are calculated steps on ideal slabs, and no forecast of whether or where a film grows, even where the methods agree. A rule that we built on such steps called 22 of 50 published cases of selective deposition rightly (44%), where always saying “no selectivity” gets 25."], "on_the_full_layer": {"the_layer_alone": {"room_above_the_roomiest_site_Å": 2.4, "work_function_eV": 3.48, "dipole_e_Å": 1.21}, "binding": {"value": {"quantity": "adsorption energy of the whole precursor, which is negative where it binds", "eV": {"r²SCAN+rVV10": -4.01, "optB88-vdW": -3.08, "rev-vdW-DF2": -2.89}, "agreement": "The slab's 3 methods with dispersion agree on the sign, and span 1.12 eV, or 28% of r²SCAN+rVV10's value."}, "held_by": "bonding of its O to the face's Cu and bonding of its Ru to the face's Cu", "shortest_distances_Å": {"its O to the face's Cu": 1.97}, "height_of_its_Ru_above_the_undisturbed_layer's_highest_heavy_atom_Å": -4.0, "bader_charge_of_the_bound_molecule_e": -2.16}, "reactions": [{"sort": "scission of its Ru–O bond", "equation": "RuO₄ → RuO₃* + O*", "outcome": "DFT converged a saddle, which in the learned potential leads from the whole precursor to the products. On the way in between the inhibitors, the potential found no hump that lay above both its own top of the reaction and a level 1.1 eV under the gas.", "values": [{"quantity": "energy of the saddle, from the layer and the gas apart", "eV": {"r²SCAN+rVV10": -3.13, "optB88-vdW": -2.25, "rev-vdW-DF2": -2.03}, "agreement": "The slab's 3 methods with dispersion agree on the sign, and span 1.10 eV, or 35% of r²SCAN+rVV10's value."}, {"quantity": "barrier, from the bound precursor to the saddle", "eV": {"r²SCAN+rVV10": 0.88, "optB88-vdW": 0.83, "rev-vdW-DF2": 0.86}, "agreement": "The slab's 3 methods with dispersion span 0.05 eV, or 6% of r²SCAN+rVV10's value."}, {"quantity": "that top less the same reaction's on the clean face, each from its own reactants apart, in its own cell and at its own best site, which needn't be the same one", "eV": {"r²SCAN+rVV10": -0.32, "optB88-vdW": -0.35, "rev-vdW-DF2": -0.24}, "agreement": "The slab's 3 methods with dispersion agree on the sign, and span 0.11 eV, or 34% of r²SCAN+rVV10's value."}, {"quantity": "reaction energy with all the products on the surface, from the layer and the gas apart", "eV": {"r²SCAN+rVV10": -3.23, "optB88-vdW": -2.26, "rev-vdW-DF2": -2.08}, "agreement": "The slab's 3 methods with dispersion agree on the sign, and span 1.15 eV, or 36% of r²SCAN+rVV10's value."}], "states": [{"state": "the reaction's top", "energy_eV": -3.13, "lengths_Å": {"Ru193–O195": 2.54, "Ru193–Cu82": 2.52, "O195–Cu84": 1.87}, "height_of_its_Ru_above_the_undisturbed_layer's_highest_heavy_atom_Å": -4.2, "bonded_neighbours_Å": {"Cu82": "O195 1.95, 9 Cu at 2.40 to 2.65, Ru193 2.52", "Cu84": "O195 1.87, 9 Cu at 2.44 to 2.65", "Ru193": "O196 1.70, O197 1.81, O194 1.89, Cu82 2.52, Cu99 2.82, Cu100 2.97", "O195": "Cu84 1.87, Cu83 1.91, Cu82 1.95"}, "bader_charges_e": {"Cu82": 0.21, "Cu84": 0.24, "Ru193": 1.54, "O195": -1.04}, "moments_muB": {"cell": 1.79, "Cu82": 0.04, "Cu84": 0.01, "Ru193": 1.09, "O195": 0.05}, "work_function_eV": 4.1, "dipole_e_Å": 0.7}, {"state": "the products on the surface", "energy_eV": -3.23, "lengths_Å": {"Ru193–O195": 3.26, "Ru193–Cu82": 2.56, "O195–Cu84": 1.86}, "height_of_its_Ru_above_the_undisturbed_layer's_highest_heavy_atom_Å": -4.3, "bonded_neighbours_Å": {"Cu82": "O195 1.93, 9 Cu at 2.48 to 2.66, Ru193 2.56", "Cu84": "O195 1.86, 9 Cu at 2.44 to 2.64", "Ru193": "O196 1.69, O197 1.87, O194 1.88, Cu82 2.56, Cu99 2.63, Cu100 2.64", "O195": "Cu84 1.86, Cu83 1.87, Cu82 1.93"}, "bader_charges_e": {"Cu82": 0.28, "Cu84": 0.25, "Ru193": 1.34, "O195": -1.02}, "moments_muB": {"cell": 1.2, "Cu82": 0.02, "Cu84": 0.0, "Ru193": 0.72, "O195": 0.01}, "work_function_eV": 4.01, "dipole_e_Å": 0.78}], "positions_Å": {"the reaction's top": "Cu82 -1.53 4.97 12.01; Cu83 -1.48 2.44 12.26; Cu84 0.82 3.75 12.15; Cu99 -3.68 6.30 12.28; Cu100 -1.47 7.60 12.13; Cu104 0.74 6.31 12.19; Ru193 -1.91 5.72 14.39; O194 -0.54 6.83 13.68; O195 -0.65 3.80 13.31; O196 -1.71 4.75 15.76; O197 -3.50 6.57 14.20"}}], "not_searched": ["No further reaction was searched, since in the learned potential the precursor reacts freely with the face itself."], "note_on_the_rates": "The bound precursor hardly leaves at these temperatures, so its metal is taken up however slowly it then reacts.", "rates": {"celsius": [150, 250, 350], "gas_pressure_Pa": 10, "log10_collisions_with_a_site_per_second": [4.3, 4.3, 4.2], "the_whole_molecule": {"vibrations": "estimated", "entropy_of_adsorption_J_per_mol_K_at_250_C_and_1_bar": -172, "desorption": {"log10_prefactor_per_second_at_250_C": 17.0, "arrhenius_activation_energy_eV_at_250_C": {"r²SCAN+rVV10": 4.0, "rev-vdW-DF2": 2.88, "optB88-vdW": 3.07}, "log10_rate_constant_per_second": {"r²SCAN+rVV10": [-30.6, -21.5, -15.3], "rev-vdW-DF2": [-17.3, -10.7, -6.3], "optB88-vdW": [-19.6, -12.6, -7.8], "spread": [13.3, 10.8, 9.0]}}, "log10_share_of_sites_taken_if_it_did_not_react": {"r²SCAN+rVV10": [0.0, 0.0, 0.0], "rev-vdW-DF2": [0.0, 0.0, 0.0], "optB88-vdW": [0.0, 0.0, 0.0], "spread": [0.0, 0.0, 0.0]}}, "reactions": [{"equation": "RuO₄ → RuO₃* + O*", "note": "By r²SCAN+rVV10 at 150 °C its product mostly falls back, so its rate rests on the assumed further step, and would be higher if that is quicker.", "vibrations": "from the clean face and estimated", "over_its_transition_state_from_the_bound_molecule": {"log10_prefactor_per_second_at_250_C": 13.2, "arrhenius_activation_energy_eV_at_250_C": {"r²SCAN+rVV10": 0.92, "rev-vdW-DF2": 0.9, "optB88-vdW": 0.88}, "log10_rate_constant_per_second": {"r²SCAN+rVV10": [2.2, 4.3, 5.7], "rev-vdW-DF2": [2.4, 4.5, 5.9], "optB88-vdW": [2.7, 4.7, 6.1], "spread": [0.5, 0.4, 0.4]}}, "log10_reverse_rate_constant_per_second": {"r²SCAN+rVV10": [11.3, 11.5, 11.7], "rev-vdW-DF2": [11.9, 12.0, 12.1], "optB88-vdW": [12.4, 12.4, 12.4], "spread": [1.1, 0.9, 0.7]}, "log10_rate_of_first_reaching_its_product_per_site_per_second": {"r²SCAN+rVV10": [2.2, 4.0, 4.2], "rev-vdW-DF2": [2.4, 4.0, 4.2], "optB88-vdW": [2.7, 4.1, 4.2], "spread": [0.5, 0.1, 0.0]}, "log10_rate_per_site_per_second": {"r²SCAN+rVV10": [-9.1, -7.3, -6.0], "rev-vdW-DF2": [-9.5, -7.5, -6.2], "optB88-vdW": [-9.6, -7.7, -6.3], "spread": [0.5, 0.4, 0.3]}}]}}, "on_the_layer_with_one_molecule_missing": {"the_layer_alone": {"room_above_the_roomiest_site_Å": 5.2, "work_function_eV": 3.87, "dipole_e_Å": 0.89}, "binding": {"value": {"quantity": "adsorption energy of the whole precursor, which is negative where it binds", "eV": {"r²SCAN+rVV10": -3.92, "optB88-vdW": -3.06, "rev-vdW-DF2": -2.89}, "agreement": "The slab's 3 methods with dispersion agree on the sign, and span 1.03 eV, or 26% of r²SCAN+rVV10's value."}, "held_by": "bonding of its O to the face's Cu and bonding of its Ru to the face's Cu", "shortest_distances_Å": {"its O to the face's Cu": 1.97}, "height_of_its_Ru_above_the_undisturbed_layer's_highest_heavy_atom_Å": -2.2, "bader_charge_of_the_bound_molecule_e": -2.07}, "reactions": [{"sort": "scission of its Ru–O bond", "equation": "RuO₄ → RuO₃* + O*", "outcome": "DFT converged a saddle, which in the learned potential leads from the whole precursor to the products. On the way in between the inhibitors, the potential found no hump that lay above both its own top of the reaction and a level 1.1 eV under the gas.", "values": [{"quantity": "energy of the saddle, from the layer and the gas apart", "eV": {"r²SCAN+rVV10": -3.16, "optB88-vdW": -2.27, "rev-vdW-DF2": -2.12}, "agreement": "The slab's 3 methods with dispersion agree on the sign, and span 1.04 eV, or 33% of r²SCAN+rVV10's value."}, {"quantity": "barrier, from the bound precursor to the saddle", "eV": {"r²SCAN+rVV10": 0.76, "optB88-vdW": 0.79, "rev-vdW-DF2": 0.77}, "agreement": "The slab's 3 methods with dispersion span 0.03 eV, or 4% of r²SCAN+rVV10's value."}, {"quantity": "that top less the same reaction's on the clean face, each from its own reactants apart, in its own cell and at its own best site, which needn't be the same one", "eV": {"r²SCAN+rVV10": -0.35, "optB88-vdW": -0.37, "rev-vdW-DF2": -0.32}, "agreement": "The slab's 3 methods with dispersion agree on the sign, and span 0.05 eV, or 14% of r²SCAN+rVV10's value."}, {"quantity": "reaction energy with all the products on the surface, from the layer and the gas apart", "eV": {"r²SCAN+rVV10": -3.43, "optB88-vdW": -2.63, "rev-vdW-DF2": -2.45}, "agreement": "The slab's 3 methods with dispersion agree on the sign, and span 0.98 eV, or 29% of r²SCAN+rVV10's value."}], "notes": ["In rev-vdW-DF2 the atoms' moments differ much from r²SCAN+rVV10's in the reaction's top."], "states": [{"state": "the reaction's top", "energy_eV": -3.16, "lengths_Å": {"Ru151–O153": 2.64, "Ru151–Cu97": 2.58, "O153–Cu100": 1.88}, "height_of_its_Ru_above_the_undisturbed_layer's_highest_heavy_atom_Å": -2.6, "bonded_neighbours_Å": {"Cu97": "O152 1.94, 9 Cu at 2.35 to 2.65, Ru151 2.58", "Cu100": "O153 1.88, 9 Cu at 2.45 to 2.64", "Ru151": "O154 1.68, O155 1.87, O152 1.90, Cu97 2.58, Cu96 2.60, Cu92 2.71", "O153": "Cu100 1.88, Cu101 1.91, Cu96 1.92"}, "bader_charges_e": {"Cu97": 0.18, "Cu100": 0.26, "Ru151": 1.46, "O153": -1.03}, "moments_muB": {"cell": 1.45, "Cu97": 0.02, "Cu100": 0.0, "Ru151": 0.86, "O153": 0.03}, "work_function_eV": 4.27, "dipole_e_Å": 0.57}, {"state": "the products on the surface", "energy_eV": -3.43, "lengths_Å": {"Ru151–O153": 3.47, "Ru151–Cu97": 2.73, "O153–Cu100": 1.86}, "height_of_its_Ru_above_the_undisturbed_layer's_highest_heavy_atom_Å": -2.5, "bonded_neighbours_Å": {"Cu97": "O152 1.95, 9 Cu at 2.49 to 2.69, Ru151 2.73", "Cu100": "O153 1.86, 9 Cu at 2.45 to 2.67", "Ru151": "O154 1.67, O152 1.77, O155 1.94, Cu92 2.51, Cu97 2.73, Cu96 2.94", "O153": "Cu100 1.86, Cu101 1.87, Cu96 1.89"}, "bader_charges_e": {"Cu97": 0.22, "Cu100": 0.26, "Ru151": 1.43, "O153": -1.02}, "work_function_eV": 4.29, "dipole_e_Å": 0.55}], "positions_Å": {"the reaction's top": "Cu92 5.04 1.25 12.24; Cu93 7.29 2.49 12.23; Cu96 5.01 -1.24 12.23; Cu97 7.34 -0.02 11.92; Cu100 5.01 -3.86 12.25; Cu101 7.34 -2.61 12.24; Cu102 9.47 -1.27 12.24; Ru151 6.22 -0.12 14.25; O152 7.92 -0.72 13.63; O153 5.80 -2.57 13.36; O154 5.25 -0.59 15.54; O155 6.28 1.69 13.77"}}], "not_searched": ["No further reaction was searched, since in the learned potential the precursor reacts freely with the face itself."], "note_on_the_rates": "The bound precursor hardly leaves at these temperatures, so its metal is taken up however slowly it then reacts.", "rates": {"celsius": [150, 250, 350], "gas_pressure_Pa": 10, "log10_collisions_with_a_site_per_second": [4.3, 4.3, 4.2], "the_whole_molecule": {"vibrations": "estimated", "entropy_of_adsorption_J_per_mol_K_at_250_C_and_1_bar": -172, "desorption": {"log10_prefactor_per_second_at_250_C": 17.0, "arrhenius_activation_energy_eV_at_250_C": {"r²SCAN+rVV10": 3.91, "rev-vdW-DF2": 2.87, "optB88-vdW": 3.05}, "log10_rate_constant_per_second": {"r²SCAN+rVV10": [-29.6, -20.6, -14.6], "rev-vdW-DF2": [-17.2, -10.7, -6.2], "optB88-vdW": [-19.3, -12.3, -7.6], "spread": [12.4, 9.9, 8.4]}}, "log10_share_of_sites_taken_if_it_did_not_react": {"r²SCAN+rVV10": [0.0, 0.0, 0.0], "rev-vdW-DF2": [0.0, 0.0, 0.0], "optB88-vdW": [0.0, 0.0, 0.0], "spread": [0.0, 0.0, 0.0]}}, "reactions": [{"equation": "RuO₄ → RuO₃* + O*", "note": "By r²SCAN+rVV10 at 150 °C its product mostly falls back, so its rate rests on the assumed further step, and would be higher if that is quicker, as when its parts move apart on the metal or one of them desorbs.", "vibrations": "from the clean face and estimated", "over_its_transition_state_from_the_bound_molecule": {"log10_prefactor_per_second_at_250_C": 13.2, "arrhenius_activation_energy_eV_at_250_C": {"r²SCAN+rVV10": 0.81, "rev-vdW-DF2": 0.81, "optB88-vdW": 0.84}, "log10_rate_constant_per_second": {"r²SCAN+rVV10": [3.6, 5.4, 6.6], "rev-vdW-DF2": [3.5, 5.3, 6.6], "optB88-vdW": [3.2, 5.1, 6.4], "spread": [0.4, 0.3, 0.2]}}, "log10_reverse_rate_constant_per_second": {"r²SCAN+rVV10": [9.3, 9.9, 10.3], "rev-vdW-DF2": [8.5, 9.3, 9.8], "optB88-vdW": [8.1, 8.9, 9.5], "spread": [1.2, 1.0, 0.8]}, "log10_rate_of_first_reaching_its_product_per_site_per_second": {"r²SCAN+rVV10": [3.5, 4.2, 4.2], "rev-vdW-DF2": [3.4, 4.2, 4.2], "optB88-vdW": [3.2, 4.2, 4.2], "spread": [0.3, 0.0, 0.0]}, "log10_rate_per_site_per_second": {"r²SCAN+rVV10": [-5.8, -4.5, -3.7], "rev-vdW-DF2": [-5.0, -3.9, -3.2], "optB88-vdW": [-4.9, -3.8, -3.1], "spread": [0.9, 0.7, 0.6]}}]}}, "run_times": ["annealing of the layer with the learned potential PET-MAD and D3(BJ), 2 runs (150 to 192 atoms): 426 to 781 s each on 16 vCPUs (AMD EPYC, Intel Xeon).", "search for the precursor's poses on the layer with the learned potential PET-MAD and D3(BJ), 2 runs (155 to 197 atoms): 579 to 1,023 s each on 16 vCPUs (AMD EPYC, Intel Xeon).", "search for the precursor's reaction in the layer with the learned potential PET-MAD and D3(BJ), 2 runs (155 to 197 atoms): 2,293 to 4,877 s each on 16 vCPUs (AMD EPYC).", "r²SCAN+rVV10 relaxation of a molecule in the DFT code, with the learned potential PET-MAD choosing the steps (5 atoms): 27 s on 8 vCPUs (AMD EPYC).", "r²SCAN+rVV10 single point of a molecule in the DFT code, with a search for lower electronic states (5 atoms): 35 s on 8 vCPUs (AMD EPYC).", "r²SCAN+rVV10 relaxation, with the learned potential PET-MAD choosing the steps, 10 runs (150 to 197 atoms): 70 to 4,421 s each on 16 vCPUs (AMD EPYC, Intel Xeon).", "anneals by molecular dynamics, and relaxations with a learned potential, and not DFT, 4 runs (155 to 197 atoms): 160 to 223 s each on one shared H100.", "r²SCAN+rVV10 single point, with a search for lower electronic states, 7 runs (150 to 197 atoms): 829 to 6,309 s each on 16 vCPUs (AMD EPYC, Intel Xeon).", "r²SCAN+rVV10 search for a saddle in the DFT code, with the learned potential PET-MAD choosing the steps, 4 runs (155 to 197 atoms): 426 to 9,914 s each on 16 vCPUs (AMD EPYC, Intel Xeon).", "r²SCAN+rVV10 search for a saddle in the DFT code, with the learned potential PET-MAD choosing the steps, 2 runs (155 to 197 atoms): 1,430 to 1,987 s each on 32 vCPUs (AMD EPYC).", "r²SCAN+rVV10 single point, with a search for lower electronic states, 4 runs (155 to 197 atoms): 754 to 1,914 s each on 32 vCPUs (AMD EPYC, Intel Xeon).", "r²SCAN+rVV10 relaxation, with the learned potential PET-MAD choosing the steps (197 atoms): 970 s on 32 vCPUs (AMD EPYC).", "rev-vdW-DF2 single point, with a search for lower electronic states, 4 runs (150 to 192 atoms): 592 to 1,232 s each on 16 vCPUs (AMD EPYC, Intel Xeon).", "optB88-vdW single point, with a search for lower electronic states, 4 runs (150 to 192 atoms): 503 to 1,203 s each on 16 vCPUs (AMD EPYC, Intel Xeon).", "rev-vdW-DF2 single point of a molecule in the DFT code, with a search for lower electronic states (5 atoms): 14 s on 8 vCPUs (AMD EPYC).", "optB88-vdW single point of a molecule in the DFT code, with a search for lower electronic states (5 atoms): 13 s on 8 vCPUs (AMD EPYC).", "a run of the DFT code that needed more memory, 3 runs (155 to 197 atoms): 1,119 to 3,202 s each on 16 vCPUs (AMD EPYC, Intel Xeon).", "rev-vdW-DF2 single point, with a search for lower electronic states, 4 runs (155 to 197 atoms): 613 to 1,218 s each on 32 vCPUs (AMD EPYC, Intel Xeon).", "optB88-vdW single point, with a search for lower electronic states, 4 runs (155 to 197 atoms): 671 to 1,884 s each on 32 vCPUs (AMD EPYC, Intel Xeon)."]}